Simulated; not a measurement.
{"material": "amorphous Si₇₃Al₂₇ oxynitride with 43% N", "nominal_atomic_percent": {"Al": 10.65, "N": 26.04, "O": 34.51, "Si": 28.8}, "how_its_cells_were_made": "The learned potential PET-MAD-S 1.6 cooled 6 melts of about 104 atoms (starting temperature 3900 to 4300 K) at 85 to 94 K/ps, with its pressure corrected to DFT's, to 45% of their starting temperature, and then to 300 K in a few ps. VASP, in r²SCAN+rVV10 without spin, then relaxed each glass's atoms and volume at 0 K. Springs kept the hot anions from pairing. So fast a quench leaves more disorder than a real glass has, and the composition may really crystallise or unmix.", "cells": 6, "density": {"method": "The volume that VASP's r²SCAN+rVV10 gave after the learned potential's quench.", "known_error": "It was 4% from the measured density (root mean square) in 45 oxide glasses and dense films.", "g_per_cm3": 2.87}, "thermal_conductivity": {"method": "Calculated by the harmonic theory of Allen and Feldman, in r²SCAN+rVV10 without spin, by our plane-wave PAW DFT code. That relaxed each cell's atoms again at its volume, to 0.003 eV/Å, and found its force constants by perturbation theory, at 500 eV and Γ. They were interpolated to 4×4×4 wavevectors, with the long-ranged forces of the Born charges. A mode's diffusivity sums its couplings to the others by the heat flux, and we gave that sum's delta function a Gaussian's standard deviation of 1.6 to 1.7 meV, which is four spacings of the lower half of the modes. The modes have Bose–Einstein statistics, and the structure is frozen at every temperature. Anharmonicity, the long free paths of sound waves, any electrons' heat and a film's interfaces are left out.", "known_error": "It usually reads low, and it failed its check on films. For about 55 bulk oxide glasses at room temperature, it gave a median 0.8 of the measured value, and 0.65 to 1.1 for eight in ten. About a quarter of those were measured as diffusivities, which we multiplied by our own heat capacities. For 19 oxide and nitride films the median was 0.8 too, but that range was 0.5 to 1.6, and it predicted the changes between one laboratory's films no better than assuming none. In–Zn and In–Ga–Zn oxides read 0.45 to 0.75, and no oxide of Hf or Zr could be checked. Other temperatures are nearly unchecked, and the cold values can be much lower still, as Si₃N₄'s was at 100 K.", "numerical_tests": "In tests on three to fourteen oxide cells each, other k-points, a higher cutoff or HSE06 moved the value at 300 K by under 2%. Twice the atoms moved Al₂O₃'s by 2%, and SiO₂'s by −1 ± 8%. VASP's force constants, with our own sum, agreed within 3% in two cells.", "cautions": ["Some of these results are doubtful; see the notes after them."], "at_300_k_w_per_m_k": 1.22, "its_standard_error_over_the_cells": 0.02, "by_cell_at_300_k_w_per_m_k": {"1": 1.26, "2": 1.23, "3": 1.22, "4": 1.15, "5": 1.25, "6": 1.21}, "thermal_diffusivity_at_300_k_mm2_per_s": 0.585, "by_temperature_w_per_m_k": {"100 K": 0.483, "150 K": 0.753, "200 K": 0.955, "250 K": 1.11, "300 K": 1.22, "400 K": 1.37, "500 K": 1.47, "600 K": 1.53}, "notes_on_the_results": {"cautions": ["In cells 1, 2, 3 and 5, halving or doubling the Gaussian changes the value at 100 K by 10 to 12%."]}}, "minimum_thermal_conductivity": {"method": "Cahill and Pohl's formula, for comparison, with the speeds of sound from Voigt's averages of VASP's r²SCAN+rVV10 elastic constants. For those a learned potential proposed how the ions follow a strain.", "known_error": "For about 75 oxides and nitrides, the value at 300 K was a median 1.0 times the measured one, and 0.7 to 1.6 for eight in ten. Such cells' Young's moduli average about a fifth under the measured ones, so the speeds are probably a tenth low.", "longitudinal_and_transverse_speeds_km_per_s": [8.43, 4.83], "at_300_k_w_per_m_k": 1.4, "at_high_temperature_w_per_m_k": 2.0}, "thermodynamics": {"method": "Our harmonic sums over the same r²SCAN+rVV10 modes of our DFT code, at constant volume.", "known_error": "They weren't checked against measurements. They leave out anharmonicity, expansion, the glass transition and the configurational entropy.", "heat_capacity_j_per_g_k": {"100 K": 0.205, "150 K": 0.363, "200 K": 0.503, "250 K": 0.624, "300 K": 0.725, "400 K": 0.875, "500 K": 0.974, "600 K": 1.04}, "vibrational_entropy_at_300_k_j_per_k_and_mole_of_atoms": 11.8, "zero_point_energy_mev_per_atom": 104.0}, "vibrations": {"method": "Our sums over the same harmonic r²SCAN+rVV10 modes and Allen–Feldman diffusivities of our DFT code, with the cells pooled. A participation ratio is 1 where all atoms share a mode's energy equally.", "known_error": "They weren't checked against measurements. In four cells of various glasses, VASP's wavenumbers agreed within about 5 cm⁻¹ (root mean square). So small a cell describes the lowest band poorly, and overstates a localised mode's participation ratio.", "columns": ["per cent of the modes", "their mean diffusivity in mm²/s", "per cent of the conductivity at 300 K", "their mean participation ratio at Γ", "per cent of the infrared intensity at Γ, by the Born charges of every cell"], "by_wavenumber_per_cm": {"0 to 100": [1.9, 1.601, 8.8, 0.33, 0.1], "100 to 200": [9.8, 0.828, 22.6, 0.46, 0.8], "200 to 300": [13.0, 0.688, 23.1, 0.47, 2.0], "300 to 400": [13.5, 0.601, 18.8, 0.48, 4.5], "400 to 500": [11.5, 0.482, 11.3, 0.47, 7.9], "500 to 600": [8.6, 0.416, 6.1, 0.42, 6.4], "600 to 700": [8.0, 0.36, 4.0, 0.35, 7.4], "700 to 800": [7.8, 0.233, 2.0, 0.29, 12.1], "800 to 900": [7.3, 0.199, 1.2, 0.21, 19.4], "900 to 1000": [7.1, 0.206, 0.9, 0.17, 18.0], "1000 to 1100": [6.7, 0.241, 0.8, 0.17, 14.0], "1100 to 1200": [4.0, 0.252, 0.4, 0.12, 5.9], "1200 to 1300": [0.9, 0.118, 0.0, 0.04, 1.4]}}, "dielectric_response": {"method": "Perturbation theory in r²SCAN+rVV10 by our DFT code, on a shifted 2×2×2 mesh, with the ions' part from the harmonic modes at Γ. One soft mode can dominate that part in a cell, so these are medians over every cell.", "known_error": "These weren't themselves checked against measurements. In 356 oxide cells both constants were a median 2% above those of a method in VASP, whose static constant erred by about 25% against measured oxides. That one was 1.6 to 1.8 times too high for five of nine films with much La or Zr, and only 0.4 to 0.6 of the four highest measured constants, those of Nb₂O₅, SrTa₂O₆, LaLuO₃ and a bismuth borate.", "electronic_dielectric_constant": 3.15, "static_dielectric_constant": 7.11, "mean_born_charges_e": {"Al": 2.79, "N": -2.22, "O": -1.88, "Si": 3.23}}, "run_times": ["r²SCAN+rVV10 relaxation, perturbation theory with a field and Allen–Feldman sums in our DFT code, 6 runs (101 to 104 atoms): 373 to 437 s each on 16 vCPUs (AMD EPYC)."]}